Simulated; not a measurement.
{"formula": "VCr2Ga", "space_group": "Ama2", "property": "relaxed structure and formation energy", "method": {"name": "r²SCAN", "program": "dft", "known_error": "On magnetic metals in our tests, it missed measured formation enthalpies by 0.08 eV per atom and volumes by 2% on average. Its competing phases and elements may have used one too. Put on one zero, their energies agreed within 0.13 meV per atom in nine of ten, but about one magnetic run in fifty ended in another state."}, "notes": ["A learned potential took the relaxation's first steps, and DFT finished it. No distortion of lower symmetry was looked for, except any that an order of spins or orbitals brings, so the crystal may be unstable against one.", "The hull is built from a list of measured and predicted phases of these elements, in the same method. Most of those were relaxed by a learned potential and then loosely by DFT, which in a few left the potential's cell as it was.", "In our tests the cohesive energies of 22 transition metals missed by 0.4 eV per atom on average, and a compound carries its elements' errors in proportion.", "The states at the Fermi level are averaged over about 0.1 eV.", "A label such as Cr1 counts that element's sites, in the structure's order.", "The formation energy is relative to bcc V, antiferromagnetic bcc Cr and α-Ga.", "r²SCAN puts the magnetic metals Cr, Fe and Co too low in energy beside many of their compounds, so one that has been made can seem unstable, most of all where that element is among its competing phases. In our tests, the formation energies of CoSb, Co₂P, Zr₂Co, HfCo₂, FeGe, FeSi and Cr₃Si lay about 0.1 to 0.2 eV per atom above measured ones, but those of Pt's alloys with Cr or Fe (CrPt₃, FePt, FePt₃ and Fe₃Pt) lay about as far below.", "r²SCAN can give a metal moments that are too large, or that the real one lacks, and can choose the wrong order.", "r²SCAN's large moments on Cr made several metals' volumes over 5% too large in our tests."], "caution": "Some of these results are doubtful; see the notes after them.", "structure": {"cell": {"a": 4.832, "b": 6.831, "c": 6.81}, "sites": [["V", "4b", 0.25, 0.1248, 0], ["Cr", "4a", 0, 0, 0.3772], ["Cr", "4b", 0.25, 0.3699, 0.2592], ["Ga", "4b", 0.25, 0.2459, 0.6293]], "relaxed_in": "r²SCAN", "before_relaxation": {"source": "a calculated one from the Open Quantum Materials Database", "space_group": "Ama2", "cell": {"a": 4.654, "b": 6.53, "c": 6.552}, "sites": [["V", "4b", 0.25, 0.1264, 0], ["Cr", "4a", 0, 0, 0.3746], ["Cr", "4b", 0.25, 0.3744, 0.251], ["Ga", "4b", 0.25, 0.2478, 0.6247]]}}, "values": {"formation_energy_eV_per_atom": -0.091, "energy_above_hull_meV_per_atom": 59, "cohesive_energy_eV_per_atom": 3.71, "band_gap_eV": 0.0, "states_at_fermi_level_per_eV_per_atom": 0.52, "unenhanced_sommerfeld_coefficient_mJ_per_K2_per_mol_of_atoms": 1.22, "density_g_per_cm3": 6.64, "volume_Å3_per_atom": 14.05, "magnetic_order": "ferrimagnetic", "kind_of_order_is_decided_in_this_method": false, "net_moment_μB_per_formula_unit": 0.47, "dimensions_of_bonding": 3, "is_polar": true, "nearest_neighbours_Å": {"V–Cr": 2.39, "Cr–Cr": 2.42, "V–Ga": 2.66}, "neighbours": {"V": "8 Cr (2 at 2.39 to 2.43 and 6 at 2.92 to 2.96 Å), 4 Ga (1 at 2.66, 2 at 2.72 and 1 at 2.73 Å) and 2 V at 2.96 Å", "Cr1": "6 Cr (2 at 2.42, 2 at 2.91 and 2 at 3.00 Å), 4 Ga (2 at 2.69 and 2 at 2.71 Å) and 4 V (2 at 2.95 and 2 at 2.96 Å)", "Cr2": "4 V (1 at 2.39, 1 at 2.43 and 2 at 2.92 Å), 4 Ga (1 at 2.66, 2 at 2.69 and 1 at 2.72 Å) and 6 Cr (2 at 2.91 and 4 at 3.00 Å)", "Ga": "4 V (1 at 2.66, 2 at 2.72 and 1 at 2.73 Å) and 8 Cr at 2.66 to 2.72 Å [icosahedron]"}, "lowest_mixture_of_other_formulas": [{"formula": "VGa", "space_group": "P4/mmm", "share_of_atoms": 0.5, "formation_energy_eV_per_atom": -0.301, "structure_is_by_analogy": true}, {"formula": "Cr", "share_of_atoms": 0.5}], "energy_above_that_mixture_meV_per_atom": 59}, "notes_on_the_results": {"notes": ["Another structure of this formula, one built by analogy with a form of Mn₂VGa, in space group Fm-3m, lies 43 meV per atom below the crystal. That structure has a formation energy of −0.134 eV per atom and 13.6 Å³ per atom, and is listed with 4 atoms in its primitive cell. On its own mesh of k-points, that structure's gap is zero in r²SCAN.", "The magnetic order is undecided, since the lowest states are too close to rank with confidence.", "In its magnetic order, a distortion strains the crystal by up to 0.6% and shifts atoms by up to 0.06 Å, which is averaged out in the structure that is given."]}, "run_times": {"relaxation_and_ground_state": ["The learned potential PET-OMat, first guess at the structure, which DFT may not use (8 atoms): 16 s on 4 vCPUs (AMD EPYC).", "r²SCAN single point, 8 runs (8 atoms, spin-polarised): from 57 s (96 k-points) to 15 min (384 k-points, light settings) on 4 vCPUs (AMD EPYC), summing to 29 min.", "r²SCAN single point, 14 runs (spin-polarised, light settings): from 29 s (8 atoms, 420 k-points) to 4.2 min (8 atoms, 384 k-points) on 16 vCPUs, summing to 21 min.", "r²SCAN relaxation, 4 runs (8 atoms, spin-polarised): from 19 s (360 k-points, 5 steps) to 1.7 min (360 k-points, 11 steps) on 16 vCPUs (AMD EPYC), summing to 3.4 min.", "r²SCAN single point, 7 runs (8 atoms, light settings): from 15 s (420 k-points) to 53 s (384 k-points, spin-polarised) on 4 vCPUs (AMD EPYC), summing to 3.5 min.", "r²SCAN single point, 16 runs (spin-polarised): from 10 s (16 atoms, 210 k-points, light settings) to 47 s (8 atoms, 768 k-points) on 16 vCPUs, summing to 5.7 min.", "r²SCAN single point with band energies (8 atoms, 768 k-points, bands at 497 k-points, spin-polarised): 47 s on 16 vCPUs (AMD EPYC).", "Together these used 11 vCPU-hours."]}}